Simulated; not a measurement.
{"formula": "Hf2CrRh", "space_group": "P4/mmm", "property": "electric field gradients and quadrupole couplings", "method": {"name": "r²SCAN", "program": "dft", "known_error": "In our tests on 74 crystals, none a known magnet or with a U, 83 quadrupole couplings lay typically 10% from the measured ones, but small ones can be far off, and in four salts with nearly degenerate d orbitals Fe's Mössbauer splittings were mostly 1.6 to 3 times too large."}, "notes": ["The gradients are for atoms at rest. Vzz is the tensor's principal value of largest size. A coupling is the size of eQVzz/h, for the isotope's tabulated quadrupole moment Q (Stone, IAEA, INDC(NDS)-0833, 2021).", "Spin–orbit coupling is left out, which can move the gradients at and beside Hf. In our tests it moved some heavy elements' by next to nothing, and Bi's in Bi₂Se₃ by over half.", "The gradients are those of the magnetic state, whose order, uneven filling of the orbitals or slight distortion can give a site a gradient or an asymmetry that the structure's symmetry forbids. Where it makes a site's atoms differ, the largest is given. An NQR line leaves out the hyperfine field of that order, which would split it.", "The remaining notes are on the crystal's structure and ground state.", "r²SCAN puts the magnetic metals Cr, Fe and Co too low in energy beside many of their compounds, so one that has been made can seem unstable, most of all where that element is among its competing phases.", "r²SCAN can give a metal moments that are too large, or that the real one lacks, and can choose the wrong order."], "caution": "Some of these results are doubtful; see the notes after them.", "structure": {"cell": {"a": 3.222, "c": 6.516}, "sites": [["Hf", "2g", 0, 0, 0.2473], ["Cr", "1c", 0.5, 0.5, 0], ["Rh", "1d", 0.5, 0.5, 0.5]], "relaxed_in": "r²SCAN", "starting_structure": "a calculated one from the Alexandria database"}, "values": {"sites": {"Hf": {"Vzz_1e21_V_per_m2": -0.47, "asymmetry": 0.0, "isotope": "177Hf", "quadrupole_coupling_size_MHz": 38.1, "highest_NQR_line_MHz": 8.16}, "Cr": {"Vzz_1e21_V_per_m2": 2.79, "asymmetry": 0.0, "Vzz_axis": "along c", "isotope": "53Cr", "quadrupole_coupling_size_MHz": 10.1, "highest_NQR_line_MHz": 5.07}, "Rh": {"Vzz_1e21_V_per_m2": -6.57, "asymmetry": 0.0}}}, "ground_state": {"method": "r²SCAN", "program": "dft", "energy_above_hull_meV_per_atom": 45, "magnetic_order": "ferromagnetic", "kind_of_order_is_decided_in_this_method": false}, "notes_on_the_results": {"notes": ["By Löwdin's projections, Cr's d orbitals hold 5.20 electrons, and dxy + dx²−y² − (dxz + dyz)/2 − dz² is −0.08, with z along the axis of Vzz. These counts move charge from anions to cations, so they compare only between sites with like neighbours, and to about 0.03 electron. A positive imbalance makes Vzz more positive, but uneven p orbitals, which aren't counted, often outweigh it.", "At Hf and Rh, a coarser mesh of k-points may change the gradient by up to a quarter, or by 0.04 × 10²¹ V/m² where it is small.", "The remaining notes are on the crystal's structure and ground state.", "The magnetic order is undecided, since the lowest states are too close to rank with confidence."]}, "run_times": {"this_property": ["r²SCAN single point with electric field gradients, 2 runs (4 atoms, spin-polarised): 42 s (5,776 k-points) and 94 s (14,872 k-points) on 16 vCPUs (AMD EPYC).", "r²SCAN single point (4 atoms, 3,468 k-points, spin-polarised): 79 s on 4 vCPUs (AMD EPYC).", "Together these used 42 vCPU-minutes."]}}